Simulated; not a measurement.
{"formula": "K3LiU2Te6", "space_group": "C2/m", "property": "plasma frequency and Fermi velocity", "method": {"name": "r²SCAN+rVV10", "program": "The DFT code and BoltzTraP2 26.3.1", "known_error": "In our tests on 28 metals, its plasma frequencies missed the measured ones by 13% in the median and were mostly too high, most of all in the magnets Fe and FeSn, at 1.7 and 2.6 times the measured."}, "notes": ["BoltzTraP2 interpolated the bands from 398 irreducible k-points. The sums over the Fermi surface are at 300 K, without spin–orbit coupling. The plasma frequency is Drude's, unscreened. All electrons are taken to have one mean free path λ, which isn't calculated. Correlations that make electrons heavier are left out.", "In reality an actinide's 5f bands are much changed by spin–orbit coupling and by correlation, which are left out, so these figures are only a rough guide wherever those bands reach the Fermi level.", "These are the figures of the magnetic order that is given, and can change much with that order.", "The remaining notes are on the crystal's structure and ground state.", "A partly filled 5f shell has several states in r²SCAN, and a calculation can end in one that is up to 0.1 eV per atom above the lowest, with another gap and another ranking of the magnetic orders. In our tests, r²SCAN's volumes for metals with moments on uranium ran from 4% too small to 7% too large.", "DFT can miss strong correlation in the 5f bands of uranium, so the real states at the Fermi level may be quite different.", "The ground state's two gaps alone don't show whether spin–orbit coupling has inverted the bands.", "r²SCAN+rVV10 can give a metal moments that are too large, or that the real one lacks, and can choose the wrong order."], "caution": "Some of these results are doubtful; see the notes after them.", "structure": {"cell": {"a": 7.765, "b": 13.45, "c": 8.473, "beta": 107.71}, "sites": [["K", "2a", 0, 0, 0], ["K", "4g", 0, 0.3378, 0], ["Li", "2d", 0, 0.5, 0.5], ["U", "4h", 0, 0.1672, 0.5], ["Te", "4i", 0.2283, 0, 0.7084], ["Te", "8j", 0.2414, 0.3289, 0.7108]], "relaxed_in": "r²SCAN+rVV10", "starting_structure": "a calculated one from the Alexandria database"}, "values": {"plasma_frequency_eV": 0.38, "rms_fermi_velocity_1e5_m_per_s": 1.09, "resistivity_times_mean_free_path_1e-16_ohm_m2": 406, "lowest_plasma_frequency_eV": 0.05, "highest_plasma_frequency_eV": 0.5, "resistivity_times_mean_free_path_along_best_axis_1e-16_ohm_m2": 241, "resistivity_times_mean_free_path_along_worst_axis_1e-16_ohm_m2": null, "spin_polarisation_of_current_percent": 100}, "ground_state": {"method": "r²SCAN+rVV10", "program": "dft", "energy_above_hull_meV_per_atom": 8, "magnetic_order": "ferromagnetic", "kind_of_order_is_decided_in_this_method": false}, "notes_on_the_results": {"notes": ["Those differ slightly, which adds to the error of any difference between the runs, and can by itself fail a check.", "The plasma frequency is 0.50 eV along a, 0.44 along b and 0.05 normal to the ab plane, with a root mean square of 0.38.", "The resistivity times λ is 241 × 10⁻¹⁶ Ω m² along a, 315 along b and 14000 normal to the ab plane, with a harmonic mean of 406. A product of over 999 isn't given as a value, since it is only rough, and the k-mesh's noise can make it far too low.", "The mean plasma frequency is 0.38 eV for the majority spin and 0.00 eV for the minority spin, which add in squares. In these sums the two spins have 0.17 and 0.00 states per eV and atom. With one relaxation time, the current's spin polarisation is 100%, in favour of the majority spin.", "A plasma frequency under 0.2 eV may be mostly the k-mesh's noise.", "In this method it has few carriers, whose number rests on a slight overlap of the bands, so these figures are only rough.", "The remaining notes are on the crystal's structure and ground state.", "The ground state's moments on uranium are the spins alone, without the orbital moments that spin–orbit coupling brings. The real moments on uranium, and their order, may be quite different, and in many such metals they vanish.", "The magnetic order is undecided, since the states that were compared may fill their orbitals differently.", "The gap depends on the magnetic order: on the k-points of the final runs in r²SCAN+rVV10, an order with opposed spins at +8.7 meV per U has a gap of about 0.4 eV, where the given order has none."]}, "run_times": {"this_property": ["r²SCAN+rVV10 single point with band energies, 6 runs (12 atoms, 240 k-points, spin-polarised): from 37 s (bands at 55 k-points) to 2.3 min (bands at 398 k-points) on 16 vCPUs, summing to 8.7 min.", "r²SCAN+rVV10 single point with band energies, 5 runs (12 atoms, 240 k-points, spin-polarised): from 1.8 min (bands at 320 k-points) to 6.7 min (bands at 398 k-points) on 16 vCPUs, summing to 15 min.", "BoltzTraP2, band interpolation and Boltzmann transport, 3 runs (12 atoms, 4 bands): from 2 s (160 irreducible k-points) to 4 s (55 irreducible k-points) on 4 vCPUs (Intel Xeon), summing to 8 s.", "Together these used 6.3 vCPU-hours."]}}